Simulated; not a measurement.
{"film": "amorphous In–Ga–Zn oxide (In:Ga:Zn = 5:1:3)", "defect": "an added water molecule", "series": "Water molecules in amorphous In–Ga–Zn oxide (In:Ga:Zn = 5:1:3), from site to site", "method": "Plane-wave PAW DFT in our DFT code, at the one k-point (¼, ¼, ¼) and at the film's own fixed lattice. r²SCAN found the structures, with the middle of a smooth cutoff at 330 eV in the searches and then at 540 eV. HSE06, DD-PBE0 and HISS are single points at those structures, at 510 eV. DD-PBE0 has 1/ε∞ = 0.255 of exact exchange, by the film's calculated ε∞, and HISS is a double range-separated hybrid. An even number of electrons was relaxed without spin, and then tested for a lower magnetic state in r²SCAN, but not in the hybrids. \"HSE06, relaxed\" is no single point, but has each structure converged again in HSE06. At each charge DFT relaxed starting structures about the site. Where a first round of those gave a form of the wanted sort, with an even number of electrons, a learned potential proposed more. The lowest form of that sort was taken, which needn't be the lowest in the cell. Where hops were searched, it then settled, step by step, into any lower minimum that it reaches with its charge kept, either over less than 0.2 eV or, if that minimum is no hop away, by a way no higher than its lowest hop. The film wasn't annealed about it. Only the neutral molecule was searched, whole or split into two hydroxyls. For those, each H in turn was also tried on every O within 6 Å of the chosen one, so they needn't be neighbours. The first starts lay within about 3.5 Å of the chosen O, and were followed wherever they relaxed to. No dispersion correction was added, which would lower a molecule's energy in the film. Its turning and rattling are treated as harmonic vibrations, which is crude in a wide void. A formation energy counts from the free molecule at rest. The edges are from a 2×2×2 mesh through Γ. Electrons that spread over more than a quarter of the atoms are the band's, and give no value. Atoms' charges and spins, lengths and harmonic wavenumbers are r²SCAN's, the last with all but the defect's own atoms held. A free energy adds the ideal gases, those atoms' modes and an O₂'s spin states, less the chosen O's three modes for each O of the film that those atoms include or replace, and no other change in the film's vibrations or edges. To see whether the glass itself had relaxed, each of r²SCAN's forms was undone and relaxed, which can miss a gain. A form one hop away wasn't, and may include one. It's the end of a hop that was recorded, and others may end lower. In, Ga and Zn count as bonded to O, F or N within 2.65, 2.35 and 2.5 Å, and to Cl within 0.35 more. Two anions are bonded within 2.1 Å, or 2.3 with Cl. A metal's count of O leaves out an added O₂. Its bond to O is broken or made if it passes that length by 0.15 Å on both sides. Coordinates are in Å from the middle of the defect's anions, or from the O that has most of a lone hole, as are a form's distances to the chosen site and to other forms. The film's change leaves out any atom that is added or taken out, with its bonds.", "film's_making": "The film is modelled by 6 cubic, periodic and stoichiometric cells of 168 atoms, with no surface and no hydrogen of their own. A learned potential cooled each from a melt, at 10 K/ps from 1,900 to 700 K, at no pressure. 2 more of this film's cells were dropped for beginning to crystallise. r²SCAN relaxed the cells to zero pressure, though a cube keeps a shear stress of about 1 GPa, and aged them: it put a vacancy (neutral, and +2) or a proton at each O, or a hydride beside each metal atom, relaxed, undid that and relaxed again, and kept any form that was over 0.04 eV lower with no O–O or metal–metal bond. A wider search can still find lower ones. A sputtered or ALD film isn't made so, and its structure may differ.", "known_errors": "At 30 sites of ten such defects in three compositions, r²SCAN's search was repeated with up to twice the starts and other random shakes. Of their 55 forms, 51 kept their energy within 0.05 eV. The other four differed by 0.3 to 0.5 eV (20 to 35% of r²SCAN's mean gap), two each way, so a search can miss a lower form. In cells four times as large, relaxed again in r²SCAN at the lower cutoff and with no new search, 55 formation energies moved by 0.13 eV, and 39 levels by 0.12 (root mean squares; both about 9% of that gap). Those of charged added O, of two holes and of two trapped electrons moved by up to 0.5. At the same structures, 16 r²SCAN levels differed in VASP by 0.04 eV, and 47 formation energies by 0.08 (root mean squares; 3 and 6% of that gap).", "lab_check": "No energy or level of this defect in an amorphous film was compared with a measurement, so those and their trends with composition are unchecked. In crystals, the enthalpies of making Zn(OH)₂, GaOOH and In(OH)₃ from their metals' oxides and water vapour were compared with measured ones, at 298 K and with r²SCAN's harmonic modes. HSE06's were 20% off (0.14 eV for each H₂O; a root mean square), within our bar of 0.2 eV, DD-PBE0's 19%, HISS's 18% and r²SCAN's 6%. HSE06's changes between metals were off by 97% of the measured changes (0.2 eV), which misses our bar of 50%, mostly as it binds GaOOH's water too weakly. The other hybrids' were about as far off, and r²SCAN's by 25%.", "cell": {"atoms": "In40 Ga8 Zn24 O96", "side_Å": 12.97, "film's_density_g/cm³": 6.31}, "site": "cell 5, site 77, an O that was chosen beside its cell's widest void", "cell's_gap_eV": {"r²SCAN": 0.99, "HSE06": 2.06, "DD-PBE0": 2.79, "HISS": 2.96, "HSE06, relaxed": 2.12}, "charges": [{"charge": "0", "starting_structures": "186", "it_is": "two hydroxyls", "its_anions": [{"atom": "O", "its_metals_(and_how_many_O_each_has)": "In at 2.11 Å (6 O), Zn at 2.12 Å (5 O), In at 2.28 Å (6 O)", "Bader_charge_e": -1.31}, {"atom": "O", "its_metals_(and_how_many_O_each_has)": "Zn at 2.13 Å (5 O), In at 2.28 Å (6 O), Zn at 2.37 Å (5 O), Zn at 2.50 Å (6 O)", "Bader_charge_e": -1.27}], "hydrogen": [{"nearest_O_Å": 0.968, "next_O_Å": 2.3, "between_those_O_Å": 3.22, "nearest_O's_metals": "Zn at 2.13 Å (5 O), In at 2.28 Å (6 O), Zn at 2.37 Å (5 O), Zn at 2.50 Å (6 O)", "other_H_Å": 2.632, "Bader_charge_e": 0.56}, {"nearest_O_Å": 1.012, "next_O_Å": 1.58, "between_those_O_Å": 2.53, "nearest_O's_metals": "In at 2.11 Å (6 O), Zn at 2.12 Å (5 O), In at 2.28 Å (6 O)", "other_H_Å": 2.632, "Bader_charge_e": 0.63}], "from_the_chosen_site_Å": 2.64, "film's_change": {"furthest_move": "Zn by 0.70 Å", "move_over_0.5_Å": "1 Zn and 1 O", "bonds_broken": "1 In–O and 1 Zn–O", "bonds_made": "1 Zn–O"}, "atoms_within_3.5_Å_xyz": "H 0.54 -0.60 1.00; H -0.64 0.32 -1.16; O 1.54 -0.55 0.88; O -1.54 0.55 -0.88; O -0.83 -0.30 1.74; O 0.63 2.32 0.47; In -1.57 1.57 1.16; O 1.48 0.56 -2.01; Zn -2.40 -1.12 0.76; Zn 1.58 1.26 1.98; Ga 1.08 2.27 -1.36; In 2.57 -0.88 -0.93; O 1.30 -2.72 -1.24; O -1.54 -3.02 0.47", "its_own_atoms'_wavenumbers_cm⁻¹": [3695, 2812, 1095, 1013, 789, 713, 496, 364, 310, 297, 282, 276], "formation_energy_eV": {"r²SCAN": -1.73, "HSE06": -1.4, "DD-PBE0": -1.42, "HISS": -1.57, "HSE06, relaxed": -1.36}, "to_add_for_a_free_energy_eV": {"against": "0.01 bar of H₂O", "100 °C": 0.82}, "lowest_form_of_the_other_sort": {"it_is": "a whole molecule", "its_anions": [{"atom": "O", "its_metals_(and_how_many_O_each_has)": "Zn at 2.20 Å (6 O)", "Bader_charge_e": -1.27}], "hydrogen": [{"nearest_O_Å": 0.987, "next_O_Å": 1.91, "between_those_O_Å": 2.89, "nearest_O's_metals": "Zn at 2.20 Å (6 O)", "other_H_Å": 1.588, "Bader_charge_e": 0.63}, {"nearest_O_Å": 0.992, "next_O_Å": 1.75, "between_those_O_Å": 2.72, "nearest_O's_metals": "Zn at 2.20 Å (6 O)", "other_H_Å": 1.588, "Bader_charge_e": 0.62}], "from_the_chosen_site_Å": 2.9, "film's_change": {"furthest_move": "In by 0.48 Å", "bonds_broken": "1 In–O", "bonds_made": "1 In–O"}, "its_own_atoms'_wavenumbers_cm⁻¹": [3313, 3188, 1660, 860, 828, 768, 282, 240, 168], "formation_energy_eV": {"r²SCAN": -0.77, "HSE06": -0.47, "DD-PBE0": -0.48, "HISS": -0.58, "HSE06, relaxed": -0.48}, "to_add_for_a_free_energy_eV": {"against": "0.01 bar of H₂O", "100 °C": 0.84}}}], "two_hydroxyls_over_the_whole_molecule_eV": {"r²SCAN": -0.96, "HSE06": -0.93, "DD-PBE0": -0.94, "HISS": -0.99, "HSE06, relaxed": -0.88}, "note_on_the_runs": "A run of rough relaxations has up to four, with the time of all and the steps of the longest.", "run_times": ["rough r²SCAN relaxations of a search, in our DFT code, 51 runs (168 to 171 atoms): 124 to 3,984 s each on 4 vCPUs (AMD EPYC, Intel Xeon).", "relaxations with a learned potential, and not DFT (171 atoms): 8 s on one shared H100.", "r²SCAN relaxation and single point, in our DFT code, 3 runs (168 to 171 atoms): 267 to 476 s each on 8 vCPUs (AMD EPYC, Intel Xeon).", "single points in HSE06, DD-PBE0, HISS, with the search for lower states, in our DFT code, 2 runs (171 atoms): 41 to 42 s each on one H100.", "HSE06 relaxation and single point, in our DFT code, 2 runs (171 atoms): 27 to 31 s each on one H100.", "r²SCAN force constants by finite differences, in our DFT code, 3 runs (168 to 171 atoms): 377 to 926 s each on 8 vCPUs (AMD EPYC, AMD EPYC 9755).", "the molecule H₂O in each method, with its modes, in our DFT code (3 atoms): 270 s on 8 vCPUs (AMD EPYC).", "rough r²SCAN relaxations of a search, in our DFT code (168 atoms): 63 s on 8 vCPUs (AMD EPYC).", "single points in HSE06, DD-PBE0, HISS, with the search for lower states, in our DFT code (168 atoms): 54 s on one H200.", "HSE06 relaxation and single point, in our DFT code (168 atoms): 24 s on one H200.", "single points in r²SCAN, HSE06, DD-PBE0, HISS, with the search for lower states, in our DFT code (168 atoms): 136 s on one H200.", "single points in HSE06, with the search for lower states, in our DFT code (168 atoms): 36 s on one H200."]}